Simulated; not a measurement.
{"formula": "MnO2", "space_group": "Pnma", "property": "orbital make-up of the electronic states", "method": {"name": "r²SCAN+U (U = 1.7 eV on Mn), with Löwdin's projections of the states", "program": "our DFT code", "known_error": "In our tests on eleven compounds of Cr to Ni, VASP's U, which acts on other orbitals than our DFT code's, gave the d states 1 to 9 points more of the valence edge, in one made the lowest empty state another band's, and moved the d states' centre up by up to 0.4 eV and the anion's p down by up to 0.6 in the five where those were compared, while another choice of orbitals often changes a share by 10 to 60% of itself."}, "notes": ["Our DFT code projects the states on free atoms' orbitals, made orthogonal by Löwdin's method, and our own script averages over energy, so counts and shares are approximate.", "A shell's centre is the mean energy of the middle 80% of its filled states, over all its element's atoms, and its marks are the means around their 10% and 90% points. Its count includes its share of the bonds, so a formally empty shell has one too.", "What a shell has below the lowest energy that is counted, as in the 2s bands of N, O and F, is left out, so its count can be short.", "Energies are from the valence-band top, and states are counted down to −12 eV. A shell may have gaps between its marks, so its centre is a mean and needn't be a level. Weight in a distant band can pull a mark far out, and the centre too.", "The U lowers the filled states of the shell that it acts on and raises the empty ones, so these figures depend on its size.", "The shares of the highest filled and the lowest empty state are means over any states that are degenerate with them. Those within 0.3 eV can differ, since a flatter band nearby can outweigh that state.", "The rest of the states lies in shells that aren't named, such as most elements' outer s, or in no orbital, as between the atoms. Most metals' empty p shells aren't projected on, so their neighbours' counts and shares take in part of that weight.", "The remaining notes are on the crystal's structure and ground state.", "In our tests on oxides, the gap in r²SCAN with a U missed measured ones by 0.5 eV on average, and was about as often too wide as too narrow.", "r²SCAN+U can choose the wrong magnetic order, or give one to a crystal that really has none."], "structure": {"cell": {"a": 9.24, "b": 2.863, "c": 4.52}, "sites": [["Mn", "4c", 0.1347, 0.25, 0.0285], ["O", "4c", 0.28, 0.25, 0.3211], ["O", "4c", 0.4655, 0.25, 0.7145]], "relaxed_in": "r²SCAN+U (U = 1.7 eV on Mn)", "starting_structure": "a measured one from the Crystallography Open Database"}, "values": {"filled_shells": {"Mn 3d": {"electrons_per_atom": 4.8, "centre_eV": -4.04, "lower_mark_eV": -6.2, "upper_mark_eV": -1.4}, "O 2p": {"electrons_per_atom": 4.9, "centre_eV": -3.13, "lower_mark_eV": -5.8, "upper_mark_eV": -0.8}}, "shares_within_0.3_eV_of_the_valence_band_top_percent": {"O 2p": 78, "Mn 3d": 20, "the rest": 2}, "shares_within_0.3_eV_of_the_conduction_band_bottom_percent": {"Mn 3d": 63, "O 2p": 30, "the rest": 7}, "shares_of_the_highest_filled_state_percent": {"O 2p": 73, "Mn 3d": 25, "the rest": 2}, "shares_of_the_lowest_empty_state_percent": {"Mn 3d": 70, "O 2p": 24, "the rest": 6}}, "ground_state": {"method": "r²SCAN+U", "program": "our DFT code", "energy_above_hull_meV_per_atom": 0, "magnetic_order": "antiferromagnetic"}, "run_times": {"this_property": ["Our DFT code, r²SCAN+U single point with density of states (12 atoms, 162 k-points, 1,368-point k-mesh for the density of states, spin-polarised): 38 s on 16 vCPUs (AMD EPYC)."]}}